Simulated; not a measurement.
{"formula": "La2GeRuO8", "space_group": "C2", "property": "dielectric response", "method": {"name": "r²SCAN finite displacements for the vibrations and the Born charges, by forces and Berry phases, and HSE06 perturbation theory for the electronic permittivity, at 0 K, in its magnetic order", "program": "dft", "known_error": "In our tests of this method on magnetic insulators in which HSE06 gave a value, most of them with a U, the electronic permittivity was typically 5% from the measured one (12 crystals, whose mean errors reached 10%), and the static one typically 7% (15, many measured at room temperature, whose mean errors reached 21%), but no tested crystal had a moment on a 4d or 5d metal."}, "notes": ["Perturbation theory here doesn't take r²SCAN with spin, so the electronic permittivity is HSE06's, on the same structure.", "The indices and the reflectance, at normal incidence, hold well below the gap and above the vibrations, and the polarisability is by Clausius and Mossotti's relation. A single permittivity is a mean over directions, and the single index and the reflectance follow from the mean electronic permittivity. The principal indices are listed lowest first, and the birefringence is their spread.", "Tensors have x along a and y in the plane of a and b, and a Born tensor is that of the atom at its site's listed position, with a row for each direction of the field. An element's sites are numbered in the structure's order.", "The listed frequencies are harmonic, at Γ and transverse, with each degenerate set given once, and a negative one is imaginary. Stability away from Γ wasn't calculated.", "The remaining notes are on the crystal's structure and ground state.", "r²SCAN can choose the wrong magnetic order, or give one to a crystal that really has none."], "caution": "Some of these results are doubtful; see the notes after them.", "values": {"static_permittivity": null, "electronic_permittivity": 4.7, "ionic_permittivity": null, "refractive_index": 2.17, "principal_refractive_indices": [2.083, 2.196, 2.22], "birefringence": 0.137, "reflectance_below_the_gap": 0.136, "electronic_polarisability_Å3_per_formula_unit": 21.2, "static_permittivity_tensor": null, "electronic_permittivity_tensor": [[4.93, 0, -0.01], [0, 4.34, 0], [-0.01, 0, 4.82]], "born_charges_e": [{"site": "La1", "mean": 4.71, "tensor": [[4.92, 0, -0.05], [0, 5.15, 0], [1.16, 0, 4.08]]}, {"site": "La2", "mean": 4.67, "tensor": [[5.17, 0, 0.57], [0, 3.67, 0], [-0.03, 0, 5.17]]}, {"site": "Ge", "mean": 3.62, "tensor": [[3.37, 0, -0.57], [0, 3.93, 0], [-0.88, 0, 3.56]]}, {"site": "Ru", "mean": 5.48, "tensor": [[6.85, 0, -0.23], [0, 4.01, 0], [-0.79, 0, 5.6]]}, {"site": "O1", "mean": -2.34, "tensor": [[-3.59, -1.5, 0.67], [-1.15, -2.24, 0.63], [0.67, 0.79, -1.21]]}, {"site": "O2", "mean": -2.34, "tensor": [[-2.87, 0.27, 0.14], [0.36, -2.45, -0.56], [0.11, -0.44, -1.7]]}, {"site": "O3", "mean": -2.21, "tensor": [[-2.02, 0.25, 0.04], [0.26, -2.23, -0.39], [0.25, -0.38, -2.4]]}, {"site": "O4", "mean": -2.34, "tensor": [[-1.66, -0.47, -0.72], [-0.46, -1.47, -0.5], [-0.76, -0.45, -3.9]]}], "infrared_active_frequencies_cm-1": [-66, 104, 125, 126, 139, 147, 157, 186, 196, 205, 223, 228, 239, 275, 282, 299, 319, 330, 336, 338, 367, 384, 415, 425, 479, 621, 647, 650, 680, 699, 721, 747, 791], "permittivity_that_each_adds": null, "other_optical_frequencies_cm-1": [], "highest_polar_longitudinal_frequency_cm-1": 810}, "structure": {"cell": {"a": 7.178, "b": 11.668, "c": 5.023, "beta": 130.2}, "sites": [["La", "2a", 0, 0, 0], ["La", "2b", 0, 0.2664, 0.5], ["Ge", "2a", 0, 0.5164, 0], ["Ru", "2b", 0, 0.7232, 0.5], ["O", "4c", 0.1292, 0.8288, 0.3973], ["O", "4c", 0.1495, 0.4295, 0.9036], ["O", "4c", 0.2043, 0.5989, 0.3915], ["O", "4c", 0.2347, 0.175, 0.0744]], "relaxed_in": "r²SCAN", "starting_structure": "a guess, made by putting other elements into another crystal's structure, and relaxing or resizing it with learned potentials"}, "ground_state": {"method": "r²SCAN", "program": "dft", "energy_above_hull_meV_per_atom": 20, "magnetic_order": "antiferromagnetic"}, "notes_on_the_results": {"notes": ["The static permittivity is too unsure to count as a result. A vibration at Γ is imaginary, at 66i cm⁻¹, so in r²SCAN the crystal would distort, unless zero-point motion or heat holds it. The ions' response holds only at a minimum. Moving the atoms along the vibration at 66i cm⁻¹ would lower the space group to P1. From the electrons and the real vibrations alone, the static permittivity would be 13.6 along b, and from 14.4 to 18.9 in the plane of a and c, with a mean of 15.7. That leaves out a polar vibration that came out imaginary or at zero, so a real crystal's value may be far higher for a field along that vibration's dipole.", "The lowest optical vibration's kinetic energy is 58% O, 21% La and 16% Ru, and the highest one's 98% O.", "By site, the lowest vibration's kinetic energy is 26% O4, 25% O3, 18% La2 and 16% Ru.", "Where the gap without exact exchange is narrow or closed, as it is here, HSE06's electronic permittivity can be far off.", "For comparison, the crystal was relaxed again and calculated wholly in PBEsol, with a U of 3.5 eV on Ru. Its volume there is 2.0% smaller. Its gap on the k-mesh is then 0.76 eV. That gives a mean electronic permittivity of 6.38 and a static one of 68.7, with the lowest vibration at 49 cm⁻¹. That relaxation, and any run in PBEsol with phonons or Berry phases, count in this record's times, but not in its values.", "The remaining notes are on the crystal's structure and ground state.", "Without a U, the gap in r²SCAN of a compound with moments on an open d shell can be several times too narrow.", "The ground state leaves out spin–orbit coupling, which is strong on Ru, and can change or remove the moments, and with them the order and any gap."]}, "run_times": {"this_property": ["r²SCAN finite-difference Γ-point phonons with their ground state (24 atoms, 128 k-points, spin-polarised): 26 min on 16 vCPUs (Intel Xeon).", "r²SCAN single point with Berry-phase polarisation, 37 runs (24 atoms, 180 k-points, spin-polarised): 26 s to 2.1 min each on 16 vCPUs (Intel Xeon), summing to 50 min.", "HSE06 single point (24 atoms, 24 k-points, spin-polarised): 59 s on 16 vCPUs (Intel Xeon).", "HSE06 DFPT permittivity and Born charges with their ground state (24 atoms, 24 k-points, further k-points of its own for the field's response, spin-polarised): 6.8 min on 32 vCPUs (Intel Xeon).", "PBEsol+U single point, 4 runs (24 atoms, spin-polarised): from 14 s (16 k-points, light settings) to 26 s (32 k-points) on 4 vCPUs (AMD EPYC), summing to 80 s.", "PBEsol+U single point (24 atoms, 128 k-points, spin-polarised): 29 s on 16 vCPUs (AMD EPYC).", "PBEsol+U search for the lowest filling of the orbitals, 2 runs (24 atoms, 8 k-points, spin-polarised, light settings): 10 to 38 s each on 4 vCPUs (AMD EPYC).", "PBEsol+U relaxation (24 atoms, 60 k-points, spin-polarised, 7 steps): 32 s on 16 vCPUs (AMD EPYC).", "PBEsol+U single point with band energies, 2 runs (24 atoms, 128 k-points, spin-polarised): 22 s (bands at 10 k-points) and 39 s (bands at 132 k-points) on 16 vCPUs (AMD EPYC).", "PBEsol+U DFPT Γ-point phonons, permittivity and Born charges with their ground state (24 atoms, 128 k-points, further k-points of its own for the field's response, spin-polarised): 7.4 min on 16 vCPUs (Intel Xeon).", "PBEsol+U DFPT Γ-point phonons with their ground state (24 atoms, 504 k-points, spin-polarised): 35 min on 16 vCPUs (Intel Xeon).", "Together these used 36 vCPU-hours."]}}